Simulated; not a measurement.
{"property": "core-level binding energies and their shifts (XPS)", "surface": "bare Cu(111)", "species": "EtCOOH (propionic acid), adsorbed whole. 1 of its O is bonded to 1 Cu of the surface.", "structure_from": "r²SCAN+rVV10 in our DFT code relaxed it, after a search with a learned potential. It's the lowest structure found in which the adsorbate stays whole, and its reactions, which may lead lower, weren't searched for. In that functional it lies at -0.72 eV from the clean slab and the free adsorbate.", "series": ["Core levels after adsorption of the carboxylic acids, RCOOH, on bare Cu(111), changing the group R", "Core levels after adsorption of ethyl compounds, EtX, on bare Cu(111), changing the head group X", "Core levels after adsorption of EtCOOH on the close-packed faces of bare metals, changing the metal", "Core levels after adsorption of EtCOOH on the metals, nitrides and oxides that meet in selective deposition, changing the surface"], "slab": "The slab was cut from the bulk crystal, with 4 atomic layers. The lowest 2 are held at the bulk's places. Here its cell has 64 Cu, 3 C, 2 O and 6 H in all, on 0.88 nm², which makes 1.14 of the added species per nm².", "definition": "A binding energy is the energy that takes one electron out of that atom's core shell, with the other electrons relaxed and the nuclei held, as in the main line of an X-ray photoelectron spectrum (XPS). It counts from the Fermi level. For a shift from a gas, the clean face's work function is added. A shift is this line less the other, so that a positive one is a higher binding energy. Its initial-state part is the change in the depth of the shell's Kohn–Sham level without a hole, and its final-state part is the rest, which is negative where the hole is better screened. Satellites, multiplets and vibrations are left out.", "method": "Plane-wave PAW DFT in VASP 6.6.1, in r²SCAN, RPBE and PBEsol, all on that one structure, with a cutoff of 450 eV, real-space projectors, Gaussian smearing of 0.15 eV, a shifted 4×4 mesh, and the Coulomb kernel cut off across the vacuum. The PAW files are Cu, C, O and H. Each energy is the difference of two self-consistent total energies, with and without the hole (ΔSCF). The hole is spherical and has no spin, and the rest of the core is frozen. The runs have no spin. The electron goes to the Fermi level. Our own classical correction, for a charge and its mirror image with the calculated dipole, takes out the repulsion of the hole's periodic images. Charges are Bader's, from critic2, and count the hole's own. They're only a rough guide to a shift, since a hole makes its atom's basin swell, and the border between two atoms of one element moves easily. So a species' gain of Bader electrons overstates what the hole draws from the slab, most of all where its atom is bonded to the surface. A bond here is a distance within about 0.4 Å of the sum of two covalent radii.", "scale": "The calculation gives only differences, so each functional is made to match one measured line of each element, which no shift depends on: O 1s at 539.9 eV in H2O gas (as given by Ozaki et al., 2016); C 1s at 290.84 eV in CH4 gas (as given by Wang and Chong, 2025); Cu 2p3/2 at 932.7 eV from the Fermi level in copper (as given by the X-Ray Data Booklet).", "known_errors": "Our lab check was on faces of metals, clean and with atoms or small molecules. r²SCAN missed 19 measured shifts of the substrate's own top atoms by 0.07 eV on average, or 20% of their mean size (RPBE by 0.06 eV and PBEsol by 0.06 eV), and by 0.1 at most, and had the right sign in 15 of the 15 of 0.2 eV or more. It missed 34 binding energies by 0.20 eV on average, or 0.05% (RPBE by 0.26 eV and PBEsol by 0.27 eV), and by 0.7 at most. In a change of those from one species or surface to another it missed by 0.29 eV, or 23% of the changes' mean size. That met our own marks. It had no case like this one, with such a species on this sort of substrate, so these values' errors may be larger. On the molecules by which we chose the PAW files, r²SCAN's shifts differed on average from those of all-electron PySCF, whose whole core relaxes, by 0.03 eV for O (2%; 8 molecules; 0.05 eV in the final-state part alone), 0.05 eV for C (1%; 10 molecules; 0.03 eV in the final-state part alone) and 0.09 eV for Cu (16%; 3 molecules; 0.10 eV in the final-state part alone). In tests on Al, Cu or Ru, a line moved by 0.02 eV on average and 0.07 at most with the holes twice as far apart, at the same coverage (6 holes, in PBEsol); by 0.01 eV on average and 0.02 at most with a finer k-mesh (6 holes, in PBEsol); by 0.04 eV on average and 0.14 at most with a cutoff of 600 eV and exact projectors (6 holes, in r²SCAN). At the top of a tall species the holes' distance moved one by 0.11 eV. No thicker slab of a metal was tested. No shift of a surface species from a free molecule was checked against measurements, and such a one also has the error of the face's vacuum level. The lines are for this coverage, and include the field of the species in the other cells. In three PBEsol tests outside metals, a quarter of the coverage moved a line by 0.14 to 0.37 eV, or 14 to 27% of the species' change to the vacuum level. A line also depends on its structure: bonds 0.02 Å shorter moved one molecule's Hf 4f by 0.22 eV.", "substrate": {"about": "Its own lines are of a hole in a supercell of 64 atoms of the bulk crystal, at the slab's calculated lattice. The scales' crystals have lattices of their own, so even a pure metal's line can differ a little from the one that sets its scale.", "binding_energy_eV": {"Cu 2p3/2": {"r²SCAN": 932.8, "RPBE": 932.81, "PBEsol": 932.81}}, "clean_face's_work_function_eV": {"r²SCAN": 4.85, "RPBE": 4.61, "PBEsol": 4.92}, "work_function_with_the_species_in_r²SCAN_eV": 3.79}, "lines": [{"line": "O 1s", "atom": "O1", "which_is": "O in EtCOOH, bonded to C, and to Cu of the surface", "atoms_like_it_with_itself": 1, "bond_lengths_ang": {"C": [1.23], "surface Cu": [2.06]}, "height_over_the_clean_face's_outermost_heavy_atom_ang": 2.1, "binding_energy_eV": {"r²SCAN": 532.23, "RPBE": 532.1, "PBEsol": 532.19}, "shifts": [{"from": "free EtCOOH's O bonded to C", "eV": {"r²SCAN": -0.98, "RPBE": -1.24, "PBEsol": -1.01}, "initial-state_part_in_r²SCAN_eV": 1.88, "final-state_part_in_r²SCAN_eV": -2.86}], "in_r²SCAN": {"bader_charge_without_and_with_the_hole_e": [-1.22, -0.75], "species'_gain_of_bader_electrons_with_the_hole": 0.58, "correction_for_the_hole's_images_already_included_eV": -0.02}}, {"line": "C 1s", "atom": "C2", "which_is": "C in EtCOOH, bonded to 2 O and C", "atoms_like_it_with_itself": 1, "bond_lengths_ang": {"O": [1.23, 1.32], "C": [1.5]}, "height_over_the_clean_face's_outermost_heavy_atom_ang": 3.1, "binding_energy_eV": {"r²SCAN": 287.79, "RPBE": 287.54, "PBEsol": 287.67}, "shifts": [{"from": "free EtCOOH's C bonded to 2 O and C", "eV": {"r²SCAN": -2.33, "RPBE": -2.52, "PBEsol": -2.28}, "initial-state_part_in_r²SCAN_eV": 1.54, "final-state_part_in_r²SCAN_eV": -3.87}], "in_r²SCAN": {"bader_charge_without_and_with_the_hole_e": [1.58, 0.35], "species'_gain_of_bader_electrons_with_the_hole": 0.92, "correction_for_the_hole's_images_already_included_eV": 0.0}}, {"line": "O 1s", "atom": "O3", "which_is": "O in EtCOOH, bonded to H and C", "atoms_like_it_with_itself": 1, "bond_lengths_ang": {"H": [0.99], "C": [1.32]}, "height_over_the_clean_face's_outermost_heavy_atom_ang": 3.0, "binding_energy_eV": {"r²SCAN": 533.55, "RPBE": 533.47, "PBEsol": 533.45}, "shifts": [{"from": "free EtCOOH's O bonded to H and C", "eV": {"r²SCAN": -1.61, "RPBE": -1.8, "PBEsol": -1.64}, "initial-state_part_in_r²SCAN_eV": 1.25, "final-state_part_in_r²SCAN_eV": -2.86}], "in_r²SCAN": {"bader_charge_without_and_with_the_hole_e": [-1.22, -0.8], "species'_gain_of_bader_electrons_with_the_hole": 0.6, "correction_for_the_hole's_images_already_included_eV": -0.05}}, {"line": "C 1s", "atom": "C4", "which_is": "C in EtCOOH, bonded to 2 H and 2 C", "atoms_like_it_with_itself": 1, "bond_lengths_ang": {"H": [1.09, 1.09], "C": [1.5, 1.52]}, "height_over_the_clean_face's_outermost_heavy_atom_ang": 4.5, "doubt": "With a hole in every cell the work function is under 2 eV, so the species probably draws too many electrons. In one such test, putting the holes twice as far apart cut those by 30%, and the line by 0.11 eV. The hole draws much of an electron from the slab, although it lies over 4 Å above the surface. That state may be weak in a spectrum, whose main line would then lie higher.", "binding_energy_eV": {"r²SCAN": 286.24, "RPBE": 286.21, "PBEsol": 286.13}, "shifts": [{"from": "free EtCOOH's C bonded to 2 H and 2 C", "eV": {"r²SCAN": -0.34, "RPBE": -0.53, "PBEsol": -0.4}, "initial-state_part_in_r²SCAN_eV": 1.12, "final-state_part_in_r²SCAN_eV": -1.46}], "in_r²SCAN": {"bader_charge_without_and_with_the_hole_e": [0.04, -1.07], "species'_gain_of_bader_electrons_with_the_hole": 0.52, "correction_for_the_hole's_images_already_included_eV": -0.24}}, {"line": "C 1s", "atom": "C5", "which_is": "C in EtCOOH, bonded to 3 H and C", "atoms_like_it_with_itself": 1, "bond_lengths_ang": {"H": [1.09, 1.09, 1.09], "C": [1.52]}, "height_over_the_clean_face's_outermost_heavy_atom_ang": 4.6, "doubt": "With a hole in every cell the work function is under 2 eV, so the species probably draws too many electrons. In one such test, putting the holes twice as far apart cut those by 30%, and the line by 0.11 eV. The hole draws much of an electron from the slab, although it lies over 4 Å above the surface. That state may be weak in a spectrum, whose main line would then lie higher.", "binding_energy_eV": {"r²SCAN": 285.96, "RPBE": 285.91, "PBEsol": 285.82}, "shifts": [{"from": "free EtCOOH's C bonded to 3 H and C", "eV": {"r²SCAN": -0.12, "RPBE": -0.37, "PBEsol": -0.2}, "initial-state_part_in_r²SCAN_eV": 0.99, "final-state_part_in_r²SCAN_eV": -1.11}], "in_r²SCAN": {"bader_charge_without_and_with_the_hole_e": [0.05, -1.15], "species'_gain_of_bader_electrons_with_the_hole": 0.49, "correction_for_the_hole's_images_already_included_eV": -0.17}}, {"line": "Cu 2p3/2", "atom": "Cu6", "which_is": "surface Cu bonded to 9 Cu, and to O of the species", "atoms_like_it_with_itself": 1, "bond_lengths_ang": {"Cu": "2.53 to 2.57", "species O": [2.06]}, "height_over_the_clean_face's_outermost_heavy_atom_ang": 0.1, "binding_energy_eV": {"r²SCAN": 932.46, "RPBE": 932.47, "PBEsol": 932.48}, "shifts": [{"from": "the substrate's own line", "eV": {"r²SCAN": -0.34, "RPBE": -0.34, "PBEsol": -0.33}, "initial-state_part_in_r²SCAN_eV": -0.28, "final-state_part_in_r²SCAN_eV": -0.06}], "in_r²SCAN": {"bader_charge_without_and_with_the_hole_e": [0.18, 0.68], "correction_for_the_hole's_images_already_included_eV": 0.0}}], "agreement_of_the_functionals": {"shifts_whose_sign_they_agree_on": 6, "shifts_whose_sign_they_disagree_on": 0, "their_mean_span": "0.19 eV, or 20% of the shifts' mean size"}, "clean_face's_top_atoms'_binding_energies_in_r²SCAN_eV": ["Cu bonded to 9 Cu, 0.0 Å deep: 932.48", "Cu bonded to 12 Cu, 2.0 Å deep: 932.77"], "structure": {"about": "In Å, with z along the outward normal. The atoms with lines are numbered, and the rest of the species and the slab's nearest atoms follow.", "cell_ang": [[10.07, 0.0, 0.0], [-5.035, 8.721, 0.0], [0.0, 0.0, 22.0]], "atoms": ["O1 0.00 0.00 0.00", "C2 0.01 0.75 0.97", "O3 0.01 2.07 0.89", "C4 0.01 0.23 2.38", "C5 0.01 -1.28 2.45", "Cu6 0.00 0.33 -2.03", "H 0.02 -1.61 3.49", "H -0.86 -1.70 1.96", "H 0.89 -1.70 1.96", "H -0.86 0.67 2.88", "H 0.88 0.67 2.88", "H 0.01 2.34 -0.06", "Cu -1.26 2.52 -2.16", "Cu 1.26 2.52 -2.17", "Cu 2.54 0.31 -2.16", "Cu -1.23 1.03 -4.15", "Cu -2.54 0.31 -2.16", "Cu 1.26 1.03 -4.15", "Cu -1.28 -1.89 -2.16", "Cu 1.28 -1.89 -2.16", "Cu 0.01 -1.13 -4.15", "Cu 0.00 4.67 -2.13"]}, "run_times": ["the ground state of a slab in VASP, in PBEsol and then RPBE and then r²SCAN (75 atoms): 1,949 s on 16 vCPUs (AMD EPYC).", "a core hole of a slab in VASP, in PBEsol and then RPBE and then r²SCAN, 6 runs (75 atoms): 1,919 to 3,505 s each on 16 vCPUs (AMD EPYC, Intel Xeon)."]}